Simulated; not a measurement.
{"property": "capture of carriers at a defect's level", "host": "α-quartz SiO₂", "formula": "SiO2", "space_group": "P3_221", "defect": "an interstitial Ir", "symbol": "Ir_i", "level": "(-1/-2)", "method": "Every value is calculated by DFT, and not measured, in our plane-wave PAW DFT code. Each is under its method's name: the screened hybrid HSE06; DD-r²SCAN, which is r²SCAN with a share of 1/ε∞ = 0.417 of unscreened exact exchange; the middle-range hybrid HISS; or plain r²SCAN, whose gap is too narrow. The cell has 144 sites, on r²SCAN's lattice, with one mean-value k-point and smooth cutoffs centred on 510 eV (HSE06 and HISS) and 570 eV (DD-r²SCAN and r²SCAN). Each charge's start came from a search of many sites, shapes and spins in r²SCAN and HSE06. HSE06 relaxed those starts. To find two states that a downhill path joins, one charge's structure is then given the other charge and relaxed. Each method relaxed both states at those spins, and followed each along the line through the minima, with closed shells kept unpolarised. Lower electronic states were searched for at both minima's structures, and not at the other points. The points take a looser SCF tolerance than the default, which moved a test's energy by under 0.2 meV. Where the carrier leaves its orbital on the defect, the difference of the two curves is extended as a straight line. Levels have Kumagai and Oba's correction (Phys. Rev. B 89, 195205), and count from that method's own band edges. The ions beyond the cell are added, as a second vibration that a point charge displaces, to the relaxation energies, Huang–Rhys factors, light, barriers and cross-sections. Cross-sections follow Alkauskas, Yan and Van de Walle (Phys. Rev. B 90, 075202), on each method's anharmonic curves. All take HSE06's electron–phonon coupling with the bands within 26 meV of the edge, uncorrected for the cell's charge, and a point charge's Sommerfeld factor at HSE06's harmonic mean mass. That analysis is by our own code. There is no spin–orbit coupling, dispersion term, vibrational entropy or narrowing of the gap by vibrations.", "lab_check": {"result": "This kind missed most of the marks that were set before it was compared with measurements. Only its levels passed. The figures are HSE06's, mostly for Si, Ge and GaN, and no gate oxide or silicon nitride was checked.", "levels": "Passed in HSE06 and DD-r²SCAN, and missed in the other two. 55 of 57 were found, and missed by 0.13 eV on average (10% of the gap), and by up to 0.67. DD-r²SCAN's missed by 0.13, HISS's by 0.18 and r²SCAN's by 0.28. Differences within a host missed by 0.14 eV, which is 90% of their mean size, though those over 0.2 eV had the right sign in 93% of pairs. The only three in oxides (Ga₂O₃ and ZnO) were all about 0.4 eV too shallow (34 to 71% of their depth). HSE06's gaps of GaN and AlN are 8% too narrow, and the other hybrids' 5 to 16% too wide. Oxides' gaps may be further off.", "relaxation_energies": "Missed. 20 were too large by 0.17 eV on average (53% of the measured mean), as an offset and not a factor, and the other hybrids' were larger still. In GaN about 0.07 eV of that comes from how the measured ones are defined. Changes within a host were good to 28%, and those over 0.1 eV had the right sign in 96% of pairs. Ten phonon energies were 37% too low, largely as they leave out the ions beyond the cell.", "light": "Missed. All 16 energies were too low, by 0.45 eV on average (17%; DD-r²SCAN's missed by 12% and HISS's by 11%) and by up to 1.3 in ZnO, though changes over 0.2 eV within a host all had the right sign. Ten widths in GaN were within 11% on average, but their order was unreliable.", "cross_sections": "Missed badly. 30 of 44 got a value. The 16 that release under three times their relaxation energy were off by a median factor of 10, and by up to 10⁵. The other 14 were off by a median factor of about 6,000, and by up to 10¹⁰ or more, nearly all too low, as were all 7 at attractive centres.", "barriers": "Missed. The cross-sections' own had a value for only 11, which missed by 0.02 eV on average, or as much as their size. Of the 16 classical barriers on the curves, 8 were under 0.1 eV, and the rest were 0.12 to 2.3 eV. So a high barrier or a small cross-section here doesn't show that the real capture is slow."}, "known_error": "A random sample, of 69 levels of 25 defects, was repeated in HSE06 in a cell about twice as large, at one k-point. In gaps over 2 eV the levels moved by 0.3% of the gap on average, the relaxation energies by 1.5% of their mean and the barriers by 5% of theirs. In narrower gaps those were 1.3%, 7% and 27%, the last mostly in a few cases. Cross-sections typically moved under twofold, but at worst by over 10⁵ (in Ge). By the later, fuller set of those repeats, about one in nine distances between the minima, and one in seven Huang–Rhys factors, moved by 10% or more. Searching 26 crossings in all coordinates changed their barriers by about 20% of their mean, and lowered 5 by over 0.1 eV. In a small cell, VASP's HSE06 repeated 172 sums of the two relaxation energies to 0.3% of their mean in the wider gaps, and to 0.5% in the narrower. In one more it ended in another electronic state, and was 55% higher. A barrier that rests on an extended curve is rough. Searching 47 defects again, with three times the random moves, found a state that was over 0.1 eV lower at 5 of their 154 stable charges (3%), all in oxides.", "definitions": "Q is the mass-weighted distance along the straight line from the higher charge's minimum (x = 0) to the lower's (x = 1). A charge's relaxation energy is its energy at the other's structure above its own minimum. Its phonon energy is from the cell's curvature along Q about that minimum, and its Huang–Rhys factor counts the phonons in its relaxation. A barrier on the curves is the least classical energy at which the two states meet, with the carrier at its band's edge. Tunnelling or a crossing off the line can make a real activation energy far lower, and a repulsive centre's field adds to it. Marcus's is (released − λ)²/4λ, for the mean relaxation energy λ, where the two are within twofold. A capture is inverted if it releases more than the final charge's relaxation energy. Light's energies are vertical ones, between the level and that band's edge. They're given where they lie in the gap and both charges keep the carrier on the defect, and don't show that it glows. A width is at half height, for a Gaussian. It takes one vibration along the line for all those in the cell, and so is narrower than they would give wherever soft and stiff ones both take part. A cross-section is for direct capture by many phonons alone, into one final structure, and is the coefficient over √(3kT/m), with the density-of-states mass. It leaves out capture through excited or hydrogen-like states, other vibrations, Auger capture and light, so a real one can be far larger. The carrier is taken to be in its band, though many oxides trap holes by themselves. A host's atom between the sites, with an empty site beside it, has sometimes just swung aside by about 1 Å, with its bonds whole. A small v is a vacancy.", "notes_with_values_in_HSE06_unless_they_name_another_method": ["Some of these results are doubtful; see the notes after them."], "band_gap_eV": {"HSE06": 7.82, "DD-r²SCAN": 10.58, "HISS": 8.97, "r²SCAN": 6.61}, "level_above_valence_band_eV": {"HSE06": 6.12, "DD-r²SCAN": 7.7, "HISS": 6.86, "r²SCAN": 5.22}, "distance_between_the_minima_u½Å": {"HSE06": 4.8, "DD-r²SCAN": 5.05, "HISS": 5.19, "r²SCAN": 4.53}, "longest_move_of_an_atom_Å": {"HSE06": 0.34, "DD-r²SCAN": 0.34, "HISS": 0.37, "r²SCAN": 0.3}, "part_of_each_relaxation_energy_from_ions_beyond_the_cell_eV": 0.33, "states": [{"charge": -1, "net_spin_μB": 0, "structure_in_HSE06": "One O lies between the sites, with 2 Si at 1.73 to 1.92 Å, 1 Ir at 1.92 Å and 1 O at 2.18 Å. One Ir lies between the sites, with 3 O at 1.92 to 2.48 Å and 2 Si at 2.23 to 2.24 Å. One O lies between the sites, with 2 Si at 1.66 to 1.68 Å. A 2-fold site of O is empty, 2.42 Å from the O, 1.49 Å from the Ir and 4.55 Å from the O. A 2-fold site of O is empty, 1.22 Å from the O, 3.05 Å from the Ir and 1.01 Å from the O. The two empty sites are 3.58 Å apart.", "relaxation_energy_eV": {"HSE06": 1.35, "DD-r²SCAN": 1.47, "HISS": 1.44, "r²SCAN": 1.26}, "phonon_energy_meV": {"HSE06": 20, "DD-r²SCAN": 20, "HISS": 20, "r²SCAN": 20}, "Huang_Rhys_factor": {"HSE06": 53.0, "DD-r²SCAN": 59.0, "HISS": 59.0, "r²SCAN": 49.0}}, {"charge": -2, "net_spin_μB": 1, "structure_in_HSE06": "One O lies between the sites, with 2 Si at 1.68 to 1.79 Å, 1 Ir at 2.06 Å and 1 O at 2.18 Å. One Ir lies between the sites, with 2 O at 2.06 to 2.23 Å and 2 Si at 2.17 to 2.18 Å. One O lies between the sites, with 2 Si at 1.68 to 1.70 Å and 1 O at 2.18 Å. A 2-fold site of O is empty, 2.57 Å from the O, 1.29 Å from the Ir and 4.71 Å from the O. A 2-fold site of O is empty, 1.03 Å from the O, 3.06 Å from the Ir and 1.19 Å from the O. The two empty sites are 3.58 Å apart.", "relaxation_energy_eV": {"HSE06": 1.58, "DD-r²SCAN": 1.73, "HISS": 1.73, "r²SCAN": 1.47}, "phonon_energy_meV": {"HSE06": 21, "DD-r²SCAN": 21, "HISS": 20, "r²SCAN": 21}, "Huang_Rhys_factor": {"HSE06": 63.0, "DD-r²SCAN": 70.0, "HISS": 72.0, "r²SCAN": 56.0}}], "electron_capture": {"reaction": "Ir_i(-1) + e⁻ → Ir_i(-2)", "centre": "repulsive", "energy_released_eV": {"HSE06": 1.7, "DD-r²SCAN": 2.88, "HISS": 2.11, "r²SCAN": 1.39}, "barrier_on_the_curves_eV": {"HSE06": 0.0, "HISS": 0.02, "r²SCAN": 0.0}, "Marcus's_barrier_eV": {"HSE06": 0.01, "DD-r²SCAN": 0.26, "HISS": 0.04, "r²SCAN": 0.0}, "emitted_light_eV": {"HSE06": 0.12, "DD-r²SCAN": 1.15, "HISS": 0.38}, "its_width_at_0_K_eV": {"DD-r²SCAN": 0.64}, "absorbed_light_that_frees_the_carrier_eV": {"HSE06": 3.05, "DD-r²SCAN": 4.35, "HISS": 3.55, "r²SCAN": 2.64}, "doubts_on_the_cross_section": "A point charge overstates the repulsion of so heavy or weakly screened a carrier.", "direct_multiphonon_cross_section_at_300_K_cm²": {"HSE06": 4.3e-19, "DD-r²SCAN": 7e-21, "HISS": 3.1e-19, "r²SCAN": 3.9e-19}, "its_range_among_the_hybrids_in_decades": 1.8, "in_HSE06": {"coupling_eV_per_u½Å": 0.021, "coupling_taken_at": "Ir_i(-2)", "Sommerfeld_factor_at_300_K": 3.5e-05, "coefficient_at_300_K_cm³_per_s": 7.2e-12, "cross_section_cm²": {"150 K": 2.2e-20, "450 K": 1.6e-18}, "its_activation_energy_near_300_K_eV": 0.09}}, "hole_capture": {"reaction": "Ir_i(-2) + h⁺ → Ir_i(-1)", "centre": "attractive", "energy_released_eV": {"HSE06": 6.12, "DD-r²SCAN": 7.7, "HISS": 6.86, "r²SCAN": 5.22}, "barrier_on_the_curves_eV": {"HSE06": "over 2.5", "DD-r²SCAN": "over 2.5", "HISS": "over 2.5", "r²SCAN": "over 2.5"}, "Marcus's_barrier_eV": {"HSE06": "over 2.5", "DD-r²SCAN": "over 2.5", "HISS": "over 2.5", "r²SCAN": "over 2.5"}, "emitted_light_eV": {"HSE06": 4.77, "DD-r²SCAN": 6.23, "HISS": 5.42, "r²SCAN": 3.96}, "its_width_at_0_K_eV": {"HSE06": 0.57, "DD-r²SCAN": 0.58, "HISS": 0.57, "r²SCAN": 0.56}, "absorbed_light_that_frees_the_carrier_eV": {"HSE06": 7.71, "DD-r²SCAN": 9.43, "HISS": 8.59}, "doubts_on_the_cross_section": "In HSE06 the capture releases over three times its relaxation energy, where one vibration gives far too little, and other routes usually take over. An attractive centre often captures much faster through its hydrogen-like states.", "direct_multiphonon_cross_section_at_300_K_cm²": {"HSE06": "under 1e-24", "DD-r²SCAN": "under 1e-24", "HISS": "under 1e-24", "r²SCAN": "under 1e-24"}, "in_HSE06": {"coupling_eV_per_u½Å": 0.0093, "coupling_taken_at": "Ir_i(-1)", "Sommerfeld_factor_at_300_K": 130.0}}, "agreement_between_methods": {"the_level_lies": {"in the gap's upper half": "HSE06, DD-r²SCAN, HISS and r²SCAN"}, "the_lower_barrier_on_the_curves_is": {"the electron's": "HSE06, DD-r²SCAN, HISS and r²SCAN"}, "the_electron's_capture_is": {"inverted": "HSE06, DD-r²SCAN and HISS", "not inverted": "r²SCAN"}, "the_hole's_capture_is": {"inverted": "HSE06, DD-r²SCAN, HISS and r²SCAN"}, "range_of_λ_among_the_hybrids_as_percent_of_its_mean": 9}, "atoms_in_HSE06": {"orbital_that_takes_the_carrier": "By Löwdin's projections at x = 0.5 and one k-point, which can make like atoms differ, it has 62% on Ir1 (mostly d), 16% on O1 (mostly p) and 5% on Si3 (mostly p), and 0% on the half of the atoms that is furthest from the defect.", "bonds_and_near_distances_that_change_most_Å_from_-1_to_-2": ["O4–Ir1 2.482 → 2.940", "O1–Ir1 1.920 → 2.060", "O1–Si2 1.924 → 1.791", "O3–Ir1 2.127 → 2.234", "Si1–Si2 2.681 → 2.593", "Si4–Ir1 2.229 → 2.173"], "columns": "atom | place at x = 0, in Å from the defect's middle | move to x = 1, in Å | moments at x = 0 and 1, in μB | Bader charges likewise", "nearest_atoms": ["O1 | -0.16 -0.11 0.03 | -0.06 0.14 0.20 | 0.00 0.08 | -1.38 -1.53", "Ir1 | 0.97 0.49 -1.40 | 0.10 -0.16 0.05 | 0.00 0.73 | -0.73 -1.21", "O2 | -1.85 -0.07 1.41 | -0.22 -0.05 -0.03 | 0.00 0.01 | -1.63 -1.65", "Si1 | -1.73 0.60 -0.12 | -0.02 0.03 0.02 | 0.00 0.00 | 3.33 3.33", "Si2 | -0.65 -1.21 1.53 | -0.08 0.07 -0.04 | 0.00 0.00 | 3.34 3.34", "Si3 | 1.86 -1.44 -2.08 | 0.04 -0.09 -0.04 | 0.00 0.04 | 3.07 3.03", "Si4 | 2.90 0.84 -0.33 | 0.05 0.01 -0.05 | 0.00 0.02 | 3.09 3.06", "O3 | -0.93 1.43 -1.55 | 0.06 -0.01 0.00 | 0.00 0.01 | -1.57 -1.60", "O4 | 0.97 2.54 -2.81 | -0.05 0.33 -0.01 | 0.00 0.02 | -1.65 -1.69"]}, "curves_in_HSE06": {"columns": "x | Q in u½Å | the cell's energy in eV above its own minimum, of Ir_i(-1) | of Ir_i(-2). Brackets mark a point that the curve leaves out, as one charge's electrons are changing their state there or before it, and a dash one that wasn't obtained.", "points": ["-1.32 | -6.32 | 2.653 | –", "-1.02 | -4.90 | 1.444 | –", "-0.71 | -3.40 | 0.632 | (3.429)", "-0.36 | -1.75 | 0.155 | 2.341", "0.00 | 0.00 | 0.000 | 1.251", "0.25 | 1.20 | 0.067 | 0.697", "0.50 | 2.40 | 0.262 | 0.306", "0.75 | 3.60 | 0.579 | 0.076", "1.00 | 4.80 | 1.017 | 0.000", "1.34 | 6.43 | 1.805 | 0.137", "1.71 | 8.21 | 2.923 | 0.599", "2.09 | 10.01 | 4.331 | 1.404", "2.48 | 11.88 | 6.095 | 2.607"]}, "host_crystal": {"primitive_cell_Å": ["4.9192 0.0000 0.0000", "-2.4596 4.2602 0.0000", "0.0000 0.0000 5.4160"], "supercell_matrix": [[-2, 1, 0], [-2, -3, 0], [2, 1, 2]], "nearest_image_Å": 13, "means_over_directions_in_r²SCAN": {"optical_permittivity": 2.4, "static_permittivity": 4.5, "mean_longitudinal_optical_phonon_meV": 124}, "masses_of_one_band_and_valley_in_HSE06": {"electron": {"density_of_states": 0.49, "harmonic_mean": 0.49}, "hole": {"density_of_states": 4.2, "harmonic_mean": 3.0}}}, "notes_on_the_results": {"notes_with_values_in_HSE06_unless_they_name_another_method": ["This Ir_i(-1) lies 0.08 eV above the lowest that was found at that charge, and so is metastable. The level between the two charges' lowest states is at 6.20 eV from the valence band's edge.", "A level that involves a strongly relaxed state can depend on the cell. "]}, "run_times": ["HSE06 relaxation and search for lower electronic states in our DFT code, 4 runs (145 atoms): 19 to 42 s each on one H200.", "HSE06 in our DFT code: both charges' relaxations, the points of both curves, and the searches for lower electronic states (145 atoms): 132 s on one H200.", "HSE06 relaxation of the perfect supercell, and band edges in the primitive cell, in our DFT code (144 atoms): 15 s on one H200.", "HSE06 electron–phonon couplings with the band edges in our DFT code (145 atoms): 100 s on one H200.", "DD-r²SCAN in our DFT code: both charges' relaxations, the points of both curves, and the searches for lower electronic states (145 atoms): 232 s on one H200.", "DD-r²SCAN relaxation of the perfect supercell, and band edges in the primitive cell, in our DFT code (144 atoms): 16 s on one H200.", "HISS in our DFT code: both charges' relaxations, the points of both curves, and the searches for lower electronic states (145 atoms): 188 s on one H200.", "HISS relaxation of the perfect supercell, and band edges in the primitive cell, in our DFT code (144 atoms): 24 s on one H200.", "r²SCAN in our DFT code: both charges' relaxations, the points of both curves, and the searches for lower electronic states (145 atoms): 580 s on 32 vCPUs (AMD EPYC).", "r²SCAN relaxation of the perfect supercell, and band edges in the primitive cell, in our DFT code (144 atoms): 10 s on 32 vCPUs (AMD EPYC)."]}